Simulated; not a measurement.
{"formula": "Er3Cu3Sb4", "space_group": "I-43d", "property": "Bader charges", "method": {"name": "r²SCAN, with Bader's analysis of the density", "program": "our DFT code", "known_error": "In our tests on ten compounds of lanthanides with 4f in the core, our DFT code's charge on the lanthanide was 0.03 to 0.08 e higher than VASP's, and no other element's differed by more."}, "notes": ["A Bader charge is not an oxidation state: in a salt it's usually smaller, and in an alloy it also counts how the atoms share the space.", "Our own script averages the atoms' charges, and gives any maximum of the density on a bond between two like atoms of a non-metal or metalloid to those atoms.", "The values leave out spin–orbit coupling.", "The remaining notes are on the crystal's structure and ground state.", "Er is calculated as trivalent, with its 4f electrons held in the core, so their moment and levels are left out. Its PAW file is pslibrary's, regenerated with an added f projector that was set by agreement with VASP.", "With spin–orbit coupling a gap in r²SCAN is usually too narrow, so it needn't be nearer the real one than the gap without.", "The ground state's values with spin–orbit coupling are our DFT code's without it, plus the changes that VASP finds in r²SCAN, since our DFT code can't add it with our PAW files that hold 4f electrons in the core."], "caution": "The crystal's structure or ground state is in some doubt; see the notes after the results.", "values": {"mean_charges_e": {"Er": 1.65, "Cu": -0.5, "Sb": -0.86}, "mean_basin_volumes_Å3": {"Er": 16.3, "Cu": 15.8, "Sb": 29.3}}, "structure": {"cell": {"a": 9.489}, "sites": [["Er", "12a", 0.375, 0, 0.25], ["Cu", "12b", 0.875, 0, 0.25], ["Sb", "16c", 0.0788, 0.0788, 0.0788]], "relaxed_in": "r²SCAN", "starting_structure": "a calculated one from the Materials Project"}, "ground_state": {"method": "r²SCAN", "program": "our DFT code", "energy_above_hull_meV_per_atom": 0, "magnetic_order_without_4f_moments": "none"}, "notes_on_the_results": {"notes": ["The remaining notes are on the crystal's structure and ground state.", "The ground state's band edges weren't searched for again with spin–orbit coupling, so its gap with that may be too wide.", "Without spin–orbit coupling, a narrow gap in r²SCAN of a compound of Sb, Te, Hg or Tl can be too wide as well as too narrow."]}, "run_times": {"this_property": ["Our DFT code, r²SCAN single point with Bader charges (20 atoms, 5×5×5 k-mesh): 66 s on 4 vCPUs (AMD EPYC)."]}}